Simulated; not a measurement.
{"formula": "AuInGa2", "space_group": "R3m", "property": "optical response and colour of a metal", "method": {"name": "r²SCAN", "program": "dft", "known_error": "In our tests on 21 metals, its reflectance near 633 nm missed the measured one by 4 percentage points in the median, but by 19 to 28 in copper, TiN and AuAl₂, and in an earlier test by 38 in VN."}, "notes": ["The spectrum is that of independent particles, without local fields or spin–orbit coupling. The free electrons' damping isn't calculated, but taken as 0.1 eV. The transitions between bands are smeared by 0.1 eV, and their lifetimes, which would smooth peaks and dips, are left out.", "A reflectance is a flat surface's at normal incidence, and the colour is that of its mirror reflection in daylight. They and ε are means over polarisations. The film is free-standing and has that mean ε, and the sunlight is AM1.5G. The sphere is far smaller than the wavelength, and a value for a range is a mean over photon energy.", "r²SCAN puts the filled d bands of Au too high, so any transitions from them begin too low, in a true metal by some tenths of an eV.", "The lowest plasmon is taken as the first energy at which ε₁ rises through zero with an ε₂ under 2, or under 5 if that zero is sharp. The strongest peak of energy loss can lie far higher. Over 8 eV ε₁ often grazes zero, so the plasmon can be many eV wide, and another zero could have counted. Its energy hasn't been tested against measurement."], "values": {"unscreened_plasma_energy_of_free_electrons_eV": 7.95, "least_unscreened_plasma_energy_over_polarisations_eV": 7.73, "polarisation_of_plasmon_and_onset": "none, as they are those of the mean ε", "lowest_plasmon_eV": 12.34, "interband_onset_eV": null, "reflectance_percent": {"450 nm": 74, "550 nm": 78, "633 nm": 81, "650 nm": 81}, "permittivity_at_633_nm": {"ε1": -27, "ε2": 20}, "interband_ε2": {"0.5 eV": 69, "0.75 eV": 54, "1 eV": 62, "1.25 eV": 49, "1.5 eV": 37, "2 eV": 18, "3 eV": 10, "5 eV": 2.8}, "plasmonic_quality_−ε1/ε2_at_633_nm": 1.4, "colour_CIELAB": {"L*": 91, "a*": 1, "b*": 3, "C*": 3}, "sunlight_absorbed_by_an_opaque_piece_percent": 19, "daylight_through_a_10_nm_film_percent": 18, "width_of_hyperbolic_range_eV": 0.0, "absorption_of_a_small_sphere_in_water_um2_per_um3": {"400 to 700 nm": 9.1, "700 to 1350 nm": 2.0}, "mean_interband_ε2_from_800_to_2500_nm": 53}, "structure": {"cell": {"a": 4.289, "c": 15.953}, "sites": [["Au", "3a", 0, 0, 0], ["In", "3a", 0, 0, 0.178], ["Ga", "3a", 0, 0, 0.3955], ["Ga", "3a", 0, 0, 0.6033]], "relaxed_in": "r²SCAN", "starting_structure": "a calculated one from the Alexandria database"}, "ground_state": {"method": "r²SCAN", "program": "dft", "energy_above_hull_meV_per_atom": 134, "magnetic_order": "none"}, "notes_on_the_results": {"notes": ["The free electrons' plasma energy is 7.95 eV (7.7 across c and 8.4 along c). With the transitions between bands, the lowest plasmon lies at 12.34 eV, where the mean ε₁ rises through zero and ε₂, with the free electrons' part, is 0.72.", "Up to 8 eV, the mean ε₂ of the transitions between bands has a local peak of 70 at 0.5 eV. It is already over 1 at 0.3 eV, the lowest energy that is looked at, so no onset is given. A clear window, in which it stays under 1 just above the plasmon, is looked for only where the plasmon lies under 5 eV.", "At 633 nm, depending on the polarisation, it reflects 78% across c and 86% along c, a contrast of 8 points.", "The absorption of a small sphere of it in water has no strong, clear peak between 0.5 and 5 eV, but rises to 178 μm² per μm³ by 5 eV. The sphere's plasmon needs ε₁ near −3.5 and a small ε₂."]}, "run_times": {"this_property": ["r²SCAN single point with independent-particle optics (4 atoms, 700 k-points, 175-point k-mesh for the optics, 55 bands, k·p interpolation between the k-points): 51 s on 4 vCPUs (Intel Xeon)."]}}